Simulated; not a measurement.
{"formula": "Ba5O(PO4)3", "space_group": "P6_3/m", "property": "electric field gradients and quadrupole couplings", "method": {"name": "r²SCAN", "program": "dft", "known_error": "In our tests on 74 crystals, none a known magnet or with a U, 83 quadrupole couplings lay typically 10% from the measured ones, but small ones can be far off, and in four salts with nearly degenerate d orbitals Fe's Mössbauer splittings were mostly 1.6 to 3 times too large."}, "notes": ["The gradients are for atoms at rest. Vzz is the tensor's principal value of largest size. A coupling is the size of eQVzz/h, for the isotope's tabulated quadrupole moment Q (Stone, IAEA, INDC(NDS)-0833, 2021). A site's number counts its element's sites in the structure's order.", "The gradients are those of the magnetic state, whose order, uneven filling of the orbitals or slight distortion can give a site a gradient or an asymmetry that the structure's symmetry forbids. Where it makes a site's atoms differ, the largest is given. An NQR line leaves out the hyperfine field of that order, which would split it.", "The remaining notes are on the crystal's structure and ground state.", "Where the moments lie on non-metals, the gap in r²SCAN can be far narrower than a hybrid functional's.", "r²SCAN can choose the wrong magnetic order, or give one to a crystal that really has none."], "caution": "Some of these results are doubtful; see the notes after them.", "values": {"sites": {"Ba1": {"Vzz_1e21_V_per_m2": -7.13, "asymmetry": 0.0, "isotope": "137Ba", "quadrupole_coupling_size_MHz": 40.7, "highest_NQR_line_MHz": 20.3}, "Ba2": {"Vzz_1e21_V_per_m2": -3.25, "asymmetry": 0.81, "isotope": "137Ba", "quadrupole_coupling_size_MHz": 18.6, "highest_NQR_line_MHz": 10.2}, "P": {"Vzz_1e21_V_per_m2": 0.44, "asymmetry": 0.29}, "O1": {"Vzz_1e21_V_per_m2": 28.3, "asymmetry": 0.0, "Vzz_axis": "along c", "isotope": "17O", "quadrupole_coupling_size_MHz": 17.5, "highest_NQR_line_MHz": 5.25}, "O2": {"Vzz_1e21_V_per_m2": 8.09, "asymmetry": 0.18, "Vzz_axis": "at right angles to c (towards a neighbouring P)", "isotope": "17O", "quadrupole_coupling_size_MHz": 5.01, "highest_NQR_line_MHz": 1.49}, "O3": {"Vzz_1e21_V_per_m2": 7.75, "asymmetry": 0.0, "Vzz_axis": "at right angles to c (towards a neighbouring P)", "isotope": "17O", "quadrupole_coupling_size_MHz": 4.8, "highest_NQR_line_MHz": 1.44}, "O4": {"Vzz_1e21_V_per_m2": 7.69, "asymmetry": 0.16, "Vzz_axis": "towards a neighbouring P", "isotope": "17O", "quadrupole_coupling_size_MHz": 4.76, "highest_NQR_line_MHz": 1.42}}}, "structure": {"cell": {"a": 10.25, "c": 7.747}, "sites": [["Ba", "4f", "1/3", "2/3", 0.0007], ["Ba", "6h", 0.02, 0.2662, 0.25], ["P", "6h", 0.4032, 0.367, 0.25], ["O", "2a", 0, 0, 0.25], ["O", "6h", 0.1356, 0.6564, 0.25], ["O", "6h", 0.5445, 0.1223, 0.25], ["O", "12i", 0.0832, 0.349, 0.5877]], "relaxed_in": "r²SCAN", "starting_structure": "a calculated one from the Alexandria database"}, "ground_state": {"method": "r²SCAN", "program": "dft", "energy_above_hull_meV_per_atom": 47, "magnetic_order": "antiferromagnetic"}, "notes_on_the_results": {"notes": ["By Löwdin's projections, O1's p orbital along the axis of Vzz holds 0.97 electrons, and the two across it 1.82 each on average; O2's p orbital along the axis of Vzz holds 1.55 electrons, and the two across it 1.77 each on average; O3's p orbital along the axis of Vzz holds 1.56 electrons, and the two across it 1.76 each on average. These counts move charge from anions to cations, so they compare only between sites with like neighbours, and to about 0.03 electron. In our tests such counts followed large changes of a gradient, but not always those of about 10%.", "Where the asymmetry is near 1, Vzz's sign and axis say little.", "The remaining notes are on the crystal's structure and ground state.", "In rougher runs, whose k-points may differ, another magnetic order lies only 2.7 meV per magnetic atom above the one that is given, and has a gap in r²SCAN that is about 0.3 eV narrower."]}, "run_times": {"this_property": ["r²SCAN single point with electric field gradients (42 atoms, 80 k-points, spin-polarised): 56 s on 16 vCPUs (AMD EPYC).", "r²SCAN single point (42 atoms, 80 k-points, spin-polarised): 1.9 min on 16 vCPUs (AMD EPYC).", "Together these used 46 vCPU-minutes."]}}